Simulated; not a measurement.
{"formula": "Hf4RhAl", "space_group": "I422", "property": "electric field gradients and quadrupole couplings", "method": {"name": "r²SCAN", "program": "dft", "known_error": "In our tests on 74 crystals, 83 quadrupole couplings of various elements lay typically 10% from the measured ones, and within 25% four times in five, though small ones can be far off."}, "notes": ["The gradients are for atoms at rest. Vzz is the tensor's principal value of largest size. A coupling is the size of eQVzz/h, for the isotope's tabulated quadrupole moment Q (Stone, IAEA, INDC(NDS)-0833, 2021).", "Spin–orbit coupling is left out, which can move the gradients at and beside Hf. In our tests it moved some heavy elements' by next to nothing, and Bi's in Bi₂Se₃ by over half."], "caution": "Some of these results are doubtful; see the notes after them.", "structure": {"cell": {"a": 6.663, "c": 5.275}, "sites": [["Hf", "8j", 0.3419, 0.8419, 0.25], ["Rh", "2a", 0, 0, 0], ["Al", "2b", 0, 0, 0.5]], "relaxed_in": "r²SCAN", "starting_structure": "a calculated one from the Alexandria database"}, "values": {"sites": {"Hf": {"Vzz_1e21_V_per_m2": 14.9, "asymmetry": 0.77, "isotope": "177Hf", "quadrupole_coupling_size_MHz": 1218, "highest_NQR_line_MHz": 245}, "Rh": {"Vzz_1e21_V_per_m2": -3.91, "asymmetry": 0.0}, "Al": {"Vzz_1e21_V_per_m2": 1.45, "asymmetry": 0.0, "Vzz_axis": "along c (towards a neighbouring Rh)", "isotope": "27Al", "quadrupole_coupling_size_MHz": 5.16, "highest_NQR_line_MHz": 1.55}}}, "ground_state": {"method": "r²SCAN", "program": "dft", "energy_above_hull_meV_per_atom": 63, "magnetic_order": "none"}, "notes_on_the_results": {"notes": ["By Löwdin's projections, Al's p orbital along the axis of Vzz holds 0.82 electrons, and the two across it 0.93 each on average. These counts move charge from anions to cations, so they compare only between sites with like neighbours, and to about 0.03 electron. In our tests an imbalance of under 0.2 electron followed the gradient poorly.", "At Hf and Rh, a coarser mesh of k-points may change the gradient by up to a quarter, or by 0.04 × 10²¹ V/m² where it is small."]}, "run_times": {"this_property": ["r²SCAN single point with electric field gradients (6 atoms, 16×16×16 k-mesh): 31 s on 16 vCPUs (AMD EPYC).", "r²SCAN single point with electric field gradients (6 atoms, 12×12×12 k-mesh): 23 s on 4 vCPUs (AMD EPYC).", "r²SCAN single point (6 atoms, 768 k-points): 16 s on 4 vCPUs (AMD EPYC).", "Together these used 11 vCPU-minutes."]}}